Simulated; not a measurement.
{"formula": "Li2BaMnV2O8", "space_group": "P-3", "property": "dielectric response", "method": {"name": "r²SCAN+U (U = 1.7 eV on Mn and 1 eV on V) finite displacements for the vibrations and the Born charges, by forces and Berry phases, and HSE06 perturbation theory for the electronic permittivity, at 0 K, in its magnetic order and averaged over that order's domains", "program": "dft", "known_error": "In our tests of this method on magnetic insulators in which HSE06 gave a value, most of them with a U, the electronic permittivity was typically 5% from the measured one (12 crystals, whose mean errors reached 10%), and the static one typically 7% (15, many measured at room temperature, whose mean errors reached 21%)."}, "notes": ["Perturbation theory here doesn't take r²SCAN with spin, so the electronic permittivity is HSE06's, on the same structure.", "The indices and the reflectance, at normal incidence, hold well below the gap and above the vibrations, and the polarisability is by Clausius and Mossotti's relation. A single permittivity is a mean over directions, and the single index and the reflectance follow from the mean electronic permittivity. The principal indices are listed lowest first, and the birefringence is their spread.", "Tensors have x along a and y in the plane of a and b, and a Born tensor is that of the atom at its site's listed position, with a row for each direction of the field. An element's sites are numbered in the structure's order.", "The listed frequencies are harmonic, at Γ and transverse, with each degenerate set given once. Stability away from Γ wasn't calculated.", "The remaining notes are on the crystal's structure and ground state.", "In our tests on oxides of divalent Mn or Ni, the gap in r²SCAN with a U was mostly too narrow, by up to 1.8 eV.", "r²SCAN+U can choose the wrong magnetic order, or give one to a crystal that really has none."], "caution": "The crystal's structure or ground state is in some doubt; see the notes after the results.", "structure": {"cell": {"a": 5.264, "c": 7.277}, "sites": [["Li", "2d", "1/3", "2/3", 0.261], ["Ba", "1a", 0, 0, 0], ["Mn", "1b", 0, 0, 0.5], ["V", "2d", "1/3", "2/3", 0.7528], ["O", "2d", "1/3", "2/3", 0.9855], ["O", "6g", 0.0353, 0.3397, 0.6847]], "relaxed_in": "r²SCAN+U (U = 1.7 eV on Mn and 1 eV on V)", "starting_structure": "a measured one from the Crystallography Open Database"}, "values": {"static_permittivity": 10.5, "electronic_permittivity": 3.69, "ionic_permittivity": 6.77, "refractive_index": 1.92, "principal_refractive_indices": [1.886, 1.939, 1.939], "birefringence": 0.053, "reflectance_below_the_gap": 0.1, "electronic_polarisability_Å3_per_formula_unit": 19.7, "static_permittivity_tensor": [[11.0, 0, 0], [0, 11.0, 0], [0, 0, 9.43]], "electronic_permittivity_tensor": [[3.76, 0, 0], [0, 3.76, 0], [0, 0, 3.56]], "born_charges_e": [{"site": "Li", "mean": 1.16, "tensor": [[1.14, -0.21, 0], [0.21, 1.14, 0], [0, 0, 1.21]]}, {"site": "Ba", "mean": 2.72, "tensor": [[2.83, 0.2, 0], [-0.2, 2.83, 0], [0, 0, 2.5]]}, {"site": "Mn", "mean": 2.74, "tensor": [[2.65, 0.57, 0], [-0.57, 2.65, 0], [0, 0, 2.92]]}, {"site": "V", "mean": 3.45, "tensor": [[3.61, -0.47, 0], [0.47, 3.61, 0], [0, 0, 3.15]]}, {"site": "O1", "mean": -1.71, "tensor": [[-1.11, 0.04, 0], [-0.04, -1.11, 0], [0, 0, -2.91]]}, {"site": "O2", "mean": -1.88, "tensor": [[-1.29, -0.52, -0.13], [-0.7, -2.96, -0.59], [-0.11, -0.47, -1.39]]}], "infrared_active_frequencies_cm-1": [94, 140, 161, 199, 221, 288, 335, 342, 383, 398, 459, 784, 807, 871], "permittivity_that_each_adds": [1.59, 0.64, 0.39, 1.49, 0.44, 0.09, 0.3, 0.1, 0.26, 0.02, 0.52, 0.71, 0.11, 0.11], "other_optical_frequencies_cm-1": [130, 174, 200, 285, 331, 354, 403, 409, 459, 777, 826, 881], "highest_polar_longitudinal_frequency_cm-1": 936}, "ground_state": {"method": "r²SCAN+U", "program": "dft", "energy_above_hull_meV_per_atom": 0, "magnetic_order": "antiferromagnetic", "kind_of_order_is_decided_in_this_method": false}, "notes_on_the_results": {"notes": ["Of the 6.77 that the ions add to the mean permittivity, 1.59 comes from the vibration at 94 cm⁻¹ (kinetic energy 65% Ba, 16% O and 12% Mn), 1.49 from that at 199 cm⁻¹ (57% Mn and 33% O) and 0.71 from that at 784 cm⁻¹ (64% O and 35% V). The polar vibrations' mean frequency, weighted by what each adds and taken over inverse squares, is 155 cm⁻¹.", "The lowest optical vibration's kinetic energy is 65% Ba, 16% O and 12% Mn, and the highest one's 72% O and 28% V.", "The structure's symmetry forbids piezoelectricity.", "For comparison, the crystal was relaxed again and calculated wholly in PBEsol, with a U of 3.9 eV on Mn and 2.4 eV on V. Its volume there is 0.7% smaller. Its gap on the k-mesh is then 2.83 eV. That gives a mean electronic permittivity of 4.12 and a static one of 11.8, with the lowest vibration at 85 cm⁻¹. That relaxation, and any run in PBEsol with phonons or Berry phases, count in this record's times, but not in its values.", "The remaining notes are on the crystal's structure and ground state.", "The magnetic order is undecided, since the lowest states are too close to rank with confidence.", "The gap depends on the order: in r²SCAN+U and on the same k-points, another state, with a net moment of 5.0 μB per formula unit, has a gap that is 0.14 eV narrower."]}, "run_times": {"this_property": ["r²SCAN+U finite-difference Γ-point phonons with their ground state (28 atoms, 45 k-points, spin-polarised): 6.4 min on 16 vCPUs (AMD EPYC).", "r²SCAN+U single point with Berry-phase polarisation, 43 runs (28 atoms, 96 k-points, spin-polarised): 18 to 71 s each on 16 vCPUs, summing to 35 min.", "HSE06 single point (28 atoms, 12 k-points, spin-polarised): 39 s on 16 vCPUs (AMD EPYC).", "HSE06 DFPT permittivity and Born charges with their ground state (28 atoms, 12 k-points, further k-points of its own for the field's response, spin-polarised): 6.5 min on 32 vCPUs (AMD EPYC).", "PBEsol+U single point, 2 runs (28 atoms, spin-polarised): 9 s (36 k-points) and 27 s (120 k-points) on 16 vCPUs.", "PBEsol+U relaxation (28 atoms, 36 k-points, spin-polarised, 6 steps): 94 s on 4 vCPUs (Intel Xeon Platinum 8488C).", "PBEsol+U single point with band energies (28 atoms, 120 k-points, bands at 113 k-points, spin-polarised): 59 s on 16 vCPUs (AMD EPYC).", "PBEsol+U single point with band energies (28 atoms, 120 k-points, bands at 23 k-points, spin-polarised): 77 s on 4 vCPUs (Intel Xeon 6975P-C).", "PBEsol+U single point with band energies (28 atoms, 120 k-points, bands at 15 k-points, spin-polarised): 4 s on one H100 GPU.", "PBEsol+U DFPT Γ-point phonons, permittivity and Born charges with their ground state (28 atoms, 45 k-points, further k-points of its own for the field's response, spin-polarised): 2.6 min on 16 vCPUs (AMD EPYC).", "Together these used 16 vCPU-hours and 4 s of an H100."]}}